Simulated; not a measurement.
{"formula": "BaMnGa2Ge", "space_group": "P4/mmm", "property": "relaxed structure and formation energy", "method": {"name": "r²SCAN", "program": "dft", "known_error": "On magnetic metals in our tests, it missed measured formation enthalpies by 0.08 eV per atom and volumes by 2% on average. Its competing phases and elements may have used any of our builds. Put on one zero, their energies agreed within 0.13 meV per atom in nine of ten, but about one magnetic run in fifty ended in another state."}, "notes": ["A learned potential took the relaxation's first steps, and DFT finished it. No distortion of lower symmetry was looked for, except any that an order of spins or orbitals brings, so the crystal may be unstable against one.", "The hull is built from a list of measured and predicted phases of these elements, in the same method. Most of those were relaxed by a learned potential and then loosely by DFT, which in a few left the potential's cell as it was.", "In our tests the cohesive energies of 22 transition metals missed by 0.4 eV per atom on average, and a compound carries its elements' errors in proportion.", "The states at the Fermi level are averaged over about 0.1 eV.", "Our list of phases has no other structure of this formula, so none was compared.", "r²SCAN can give a metal moments that are too large, or that the real one lacks, and can choose the wrong order."], "values": {"formation_energy_eV_per_atom": -0.339, "energy_above_hull_meV_per_atom": 161, "cohesive_energy_eV_per_atom": 3.3, "band_gap_eV": 0.0, "states_at_fermi_level_per_eV_per_atom": 0.32, "unenhanced_sommerfeld_coefficient_mJ_per_K2_per_mol_of_atoms": 0.75, "density_g_per_cm3": 6.08, "volume_Å3_per_atom": 22.1, "magnetic_order": "antiferromagnetic", "kind_of_order_is_decided_in_this_method": true, "net_moment_μB_per_formula_unit": 0.0, "dimensions_of_bonding": 3, "is_polar": false, "nearest_neighbours_Å": {"Mn–Ge": 2.38, "Mn–Ga": 2.41, "Ba–Ga": 3.39}, "neighbours": {"Ba": "8 Ga at 3.39 Å and 4 Ge at 3.41 Å [cuboctahedron]", "Mn": "2 Ge at 2.38 Å and 4 Ga at 2.41 Å", "Ga": "2 Mn at 2.41 Å (180° apart), 4 Ba at 3.39 Å and 4 Ge at 3.39 Å", "Ge": "2 Mn at 2.38 Å (180° apart), 8 Ga at 3.39 Å and 4 Ba at 3.41 Å"}, "shortest_distances_of_other_pairs_Å": {"Ga–Ga": 3.41}, "lowest_mixture_of_other_formulas": [{"formula": "BaGa4", "space_group": "I4/mmm", "share_of_atoms": 0.5, "formation_energy_eV_per_atom": -0.509, "structure_is_from": "the Materials Project"}, {"formula": "BaMn2Ge2", "space_group": "I4/mmm", "share_of_atoms": 0.5, "formation_energy_eV_per_atom": -0.492, "structure_is_from": "the Materials Project"}], "energy_above_that_mixture_meV_per_atom": 161}, "structure": {"cell": {"a": 4.819, "c": 4.758}, "sites": [["Ba", "1a", 0, 0, 0], ["Mn", "1d", 0.5, 0.5, 0.5], ["Ga", "2e", 0, 0.5, 0.5], ["Ge", "1c", 0.5, 0.5, 0]], "relaxed_in": "r²SCAN", "before_relaxation": {"source": "a calculated one from the Alexandria database", "space_group": "P4/mmm", "cell": {"a": 4.779, "c": 4.673}, "sites": [["Ba", "1a", 0, 0, 0], ["Mn", "1d", 0.5, 0.5, 0.5], ["Ga", "2e", 0, 0.5, 0.5], ["Ge", "1c", 0.5, 0.5, 0]]}}, "notes_on_the_results": {"notes": ["The formation energy is relative to bcc Ba, antiferromagnetic δ-Mn (lower in r²SCAN than its usual form), α-Ga and diamond Ge."]}, "run_times": {"relaxation_and_ground_state": ["The learned potential PET-OMat, first guess at the structure, which DFT may not use (5 atoms): 7 s on 4 vCPUs (AMD EPYC).", "r²SCAN single point, 22 runs: from 7 s (5 atoms, 384 k-points, light settings) to 23 s (5 atoms, 864 k-points, spin-polarised) on 4 vCPUs, summing to 4.9 min.", "r²SCAN single point (10 atoms, 432 k-points, spin-polarised): 11 s on 16 vCPUs (AMD EPYC).", "r²SCAN relaxation, 2 runs (5 atoms, spin-polarised, 4 steps): 20 s (320 k-points) and 45 s (360 k-points) on 4 vCPUs (Intel Xeon).", "r²SCAN relaxation, 2 runs (spin-polarised): 8 s (10 atoms, 192 k-points, 5 steps) and 13 s (5 atoms, 800 k-points, 4 steps) on 16 vCPUs (AMD EPYC).", "r²SCAN single point with band energies (10 atoms, 432 k-points, bands at 106 k-points, spin-polarised): 23 s on 16 vCPUs (AMD EPYC).", "Together these used 39 vCPU-minutes."]}}